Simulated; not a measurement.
{"series": "ZrO2 with 2 Al on cation sites and 2 Ta on cation sites, in a cell of 32 formula units, as a (001) film", "what_changes": "the strain", "about": "These values are gathered from the members' own records, and the series may have further members that aren't given here. A pair of members is compared in the methods that have both. The methods disagree on it if two put it in opposite orders, each by more than any stated margin, and it's otherwise too close to tell if one is within that margin. Signs are counted likewise. A percentage is null where the mean size is within the margin. Agreement between methods doesn't show that they're right.", "quantities": [{"quantity": "the monoclinic (P2₁/c) phase's energy over that of the polar phase in the film's named orientation, in meV per formula unit", "methods_and_checks": ["DFT, from structures that the learned potential PET-MAD proposed. Each semilocal functional has its own relaxations, and any other method is a single point on those of r²SCAN+rVV10. A film is a bulk cell, strained from its own composition's stress-free polar phase. This phase takes its lowest orientation on that plane in r²SCAN+rVV10, while the polar one that it's set against isn't turned. The other methods mostly keep that orientation, which needn't be their lowest. The nearest checks against measurements follow, for r²SCAN+rVV10. The tetragonal phase's energy over the monoclinic's at 0 K, against the heats of that change in hot HfO2 and ZrO2: 28% too high on 2 values (mark 30%); the change is 98% off. This missed our marks. Whether the dopants with which one lab found a high remanent polarisation (Y, La, Sr, Ba, Nd, Sm and Er) favour polar over monoclinic HfO2, at 6.25%, more than those with a low one (Al, Ga, In, Mg, Co and Ni): 42 of 42 pairs go the right way. This met our marks. The order within either group wasn't tested. Which way HfO2's phases move with more Y, Sr, Ba, Mg or Ce, against experiment: 5 of 6 go the right way. This met our marks. The wrong one is Mg's."], "members": [{"member": "-2%", "r²SCAN+rVV10": -29.8, "r²SCAN": -42.4, "PBEsol": -45.8, "LDA": -34.9, "HSE06": -51.7}, {"member": "0%", "r²SCAN+rVV10": -18.7, "r²SCAN": -27.9, "PBEsol": -37.1, "LDA": -28.8, "HSE06": -38.4}, {"member": "2%", "note": "No value, as the polar phase distorted past our own limits for counting it as that phase, or changed its variant."}], "agreement": {"margin": 2.0, "all methods": {"on_each_member's_sign": {"agree": 2, "disagree": 0}, "on_each_pair's_order": {"agree": 1, "disagree": 0}}, "r²SCAN against r²SCAN+rVV10": {"on_each_member's_sign": {"agree": 2, "disagree": 0}, "on_each_pair's_order": {"agree": 1, "disagree": 0}, "mean_difference": -10.9, "mean_absolute_difference_as_percent_of_the_mean_size": 44.9, "mean_absolute_difference_in_changes_between_members_as_percent_of_their_mean_size": 30.6}, "PBEsol against r²SCAN+rVV10": {"on_each_member's_sign": {"agree": 2, "disagree": 0}, "on_each_pair's_order": {"agree": 1, "disagree": 0}, "mean_difference": -17.2, "mean_absolute_difference_as_percent_of_the_mean_size": 70.9, "mean_absolute_difference_in_changes_between_members_as_percent_of_their_mean_size": 21.6}, "LDA against r²SCAN+rVV10": {"on_each_member's_sign": {"agree": 2, "disagree": 0}, "on_each_pair's_order": {"agree": 1, "disagree": 0}, "mean_difference": -7.6, "mean_absolute_difference_as_percent_of_the_mean_size": 31.3, "mean_absolute_difference_in_changes_between_members_as_percent_of_their_mean_size": 45.0}, "HSE06 against r²SCAN+rVV10": {"on_each_member's_sign": {"agree": 2, "disagree": 0}, "on_each_pair's_order": {"agree": 1, "disagree": 0}, "mean_difference": -20.8, "mean_absolute_difference_as_percent_of_the_mean_size": 85.8, "mean_absolute_difference_in_changes_between_members_as_percent_of_their_mean_size": 19.8}}}, {"quantity": "the tetragonal (P4₂/nmc) phase's energy over that of the polar phase in the film's named orientation, in meV per formula unit", "methods_and_checks": ["DFT, from structures that the learned potential PET-MAD proposed. Each semilocal functional has its own relaxations, and any other method is a single point on those of r²SCAN+rVV10. A film is a bulk cell, strained from its own composition's stress-free polar phase. This phase takes its lowest orientation on that plane in r²SCAN+rVV10, while the polar one that it's set against isn't turned. The other methods mostly keep that orientation, which needn't be their lowest. The nearest checks against measurements follow, for r²SCAN+rVV10. The tetragonal phase's energy over the monoclinic's at 0 K, against the heats of that change in hot HfO2 and ZrO2: 28% too high on 2 values (mark 30%); the change is 98% off. This missed our marks. Whether the dopants with which one lab found a high remanent polarisation (Y, La, Sr, Ba, Nd, Sm and Er) favour polar over monoclinic HfO2, at 6.25%, more than those with a low one (Al, Ga, In, Mg, Co and Ni): 42 of 42 pairs go the right way. This met our marks. The order within either group wasn't tested. Which way HfO2's phases move with more Y, Sr, Ba, Mg or Ce, against experiment: 5 of 6 go the right way. This met our marks. The wrong one is Mg's."], "members": [{"member": "-2%", "r²SCAN+rVV10": 4.7, "r²SCAN": 5.8, "PBEsol": 6.7, "LDA": -7.2, "HSE06": 4.7}, {"member": "0%", "r²SCAN+rVV10": 3.7, "r²SCAN": 2.4, "PBEsol": 8.8, "LDA": 2.8, "HSE06": 3.2}, {"member": "2%", "note": "No value, as the polar phase distorted past our own limits for counting it as that phase, or changed its variant."}], "agreement": {"margin": 2.0, "all methods": {"on_each_member's_sign": {"agree": 1, "disagree": 1}, "on_each_pair's_order": {"agree": 0, "disagree": 1}}, "r²SCAN against r²SCAN+rVV10": {"on_each_member's_sign": {"agree": 2, "disagree": 0}, "on_each_pair's_order": {"agree": 0, "disagree": 0, "too_close_to_tell": 1}, "mean_difference": -0.1, "mean_absolute_difference_as_percent_of_the_mean_size": 28.6, "mean_absolute_difference_in_changes_between_members_as_percent_of_their_mean_size": null}, "PBEsol against r²SCAN+rVV10": {"on_each_member's_sign": {"agree": 2, "disagree": 0}, "on_each_pair's_order": {"agree": 0, "disagree": 0, "too_close_to_tell": 1}, "mean_difference": 3.55, "mean_absolute_difference_as_percent_of_the_mean_size": 84.5, "mean_absolute_difference_in_changes_between_members_as_percent_of_their_mean_size": null}, "LDA against r²SCAN+rVV10": {"on_each_member's_sign": {"agree": 1, "disagree": 1}, "on_each_pair's_order": {"agree": 0, "disagree": 0, "too_close_to_tell": 1}, "mean_difference": -6.4, "mean_absolute_difference_as_percent_of_the_mean_size": 152.4, "mean_absolute_difference_in_changes_between_members_as_percent_of_their_mean_size": null}, "HSE06 against r²SCAN+rVV10": {"on_each_member's_sign": {"agree": 2, "disagree": 0}, "on_each_pair's_order": {"agree": 0, "disagree": 0, "too_close_to_tell": 1}, "mean_difference": -0.25, "mean_absolute_difference_as_percent_of_the_mean_size": 6.0, "mean_absolute_difference_in_changes_between_members_as_percent_of_their_mean_size": null}}}, {"quantity": "the best-oriented polar phase's energy over that of the polar phase in the film's named orientation, in meV per formula unit", "methods_and_checks": ["DFT, from structures that the learned potential PET-MAD proposed. Each semilocal functional has its own relaxations, and any other method is a single point on those of r²SCAN+rVV10. A film is a bulk cell, strained from its own composition's stress-free polar phase. This phase takes its lowest orientation on that plane in r²SCAN+rVV10, while the polar one that it's set against isn't turned. The other methods mostly keep that orientation, which needn't be their lowest. The nearest checks against measurements follow, for r²SCAN+rVV10. The tetragonal phase's energy over the monoclinic's at 0 K, against the heats of that change in hot HfO2 and ZrO2: 28% too high on 2 values (mark 30%); the change is 98% off. This missed our marks. Whether the dopants with which one lab found a high remanent polarisation (Y, La, Sr, Ba, Nd, Sm and Er) favour polar over monoclinic HfO2, at 6.25%, more than those with a low one (Al, Ga, In, Mg, Co and Ni): 42 of 42 pairs go the right way. This met our marks. The order within either group wasn't tested. Which way HfO2's phases move with more Y, Sr, Ba, Mg or Ce, against experiment: 5 of 6 go the right way. This met our marks. The wrong one is Mg's."], "members": [{"member": "-2%", "r²SCAN+rVV10": -12.9, "r²SCAN": -9.4, "PBEsol": -13.7, "LDA": -17.5, "HSE06": -12.5}, {"member": "0%", "r²SCAN+rVV10": 0.0, "r²SCAN": 0.0, "PBEsol": 0.0, "LDA": 0.0, "HSE06": 0.0}, {"member": "2%", "note": "No value, as the polar phase distorted past our own limits for counting it as that phase, or changed its variant."}], "agreement": {"margin": 2.0, "all methods": {"on_each_member's_sign": {"agree": 1, "disagree": 0, "too_close_to_tell": 1}, "on_each_pair's_order": {"agree": 1, "disagree": 0}}, "r²SCAN against r²SCAN+rVV10": {"on_each_member's_sign": {"agree": 1, "disagree": 0, "too_close_to_tell": 1}, "on_each_pair's_order": {"agree": 1, "disagree": 0}, "mean_difference": 1.75, "mean_absolute_difference_as_percent_of_the_mean_size": 27.1, "mean_absolute_difference_in_changes_between_members_as_percent_of_their_mean_size": 27.1}, "PBEsol against r²SCAN+rVV10": {"on_each_member's_sign": {"agree": 1, "disagree": 0, "too_close_to_tell": 1}, "on_each_pair's_order": {"agree": 1, "disagree": 0}, "mean_difference": -0.4, "mean_absolute_difference_as_percent_of_the_mean_size": 6.2, "mean_absolute_difference_in_changes_between_members_as_percent_of_their_mean_size": 6.2}, "LDA against r²SCAN+rVV10": {"on_each_member's_sign": {"agree": 1, "disagree": 0, "too_close_to_tell": 1}, "on_each_pair's_order": {"agree": 1, "disagree": 0}, "mean_difference": -2.3, "mean_absolute_difference_as_percent_of_the_mean_size": 35.7, "mean_absolute_difference_in_changes_between_members_as_percent_of_their_mean_size": 35.7}, "HSE06 against r²SCAN+rVV10": {"on_each_member's_sign": {"agree": 1, "disagree": 0, "too_close_to_tell": 1}, "on_each_pair's_order": {"agree": 1, "disagree": 0}, "mean_difference": 0.2, "mean_absolute_difference_as_percent_of_the_mean_size": 3.1, "mean_absolute_difference_in_changes_between_members_as_percent_of_their_mean_size": 3.1}}}, {"quantity": "the polar phase's gap, in eV", "methods_and_checks": ["DFT, from structures that the learned potential PET-MAD proposed. Each semilocal functional has its own relaxations, and any other method is a single point on those of r²SCAN+rVV10. A film is a bulk cell, strained from its own composition's stress-free polar phase. The gap counts a defect's level. The nearest checks against measurements follow. The HSE06 gap, against a film of Hf0.5Zr0.5O2: 6% too high on 1 value (mark 10%). This met our marks."], "members": [{"member": "-2%", "r²SCAN+rVV10": 4.12, "r²SCAN": 4.14, "PBEsol": 3.62, "LDA": 3.6, "HSE06": 5.25}, {"member": "0%", "r²SCAN+rVV10": 4.15, "r²SCAN": 4.16, "PBEsol": 3.66, "LDA": 3.67, "HSE06": 5.28}, {"member": "2%", "note": "No value, as the polar phase distorted past our own limits for counting it as that phase, or changed its variant."}], "agreement": {"margin": 0.03, "all methods": {"on_each_member's_sign": {"agree": 2, "disagree": 0}, "on_each_pair's_order": {"agree": 0, "disagree": 0, "too_close_to_tell": 1}}, "r²SCAN against r²SCAN+rVV10": {"on_each_member's_sign": {"agree": 2, "disagree": 0}, "on_each_pair's_order": {"agree": 0, "disagree": 0, "too_close_to_tell": 1}, "mean_difference": 0.015, "mean_absolute_difference_as_percent_of_the_mean_size": 0.4, "mean_absolute_difference_in_changes_between_members_as_percent_of_their_mean_size": 33.3}, "PBEsol against r²SCAN+rVV10": {"on_each_member's_sign": {"agree": 2, "disagree": 0}, "on_each_pair's_order": {"agree": 0, "disagree": 0, "too_close_to_tell": 1}, "mean_difference": -0.495, "mean_absolute_difference_as_percent_of_the_mean_size": 12.0, "mean_absolute_difference_in_changes_between_members_as_percent_of_their_mean_size": 33.3}, "LDA against r²SCAN+rVV10": {"on_each_member's_sign": {"agree": 2, "disagree": 0}, "on_each_pair's_order": {"agree": 0, "disagree": 0, "too_close_to_tell": 1}, "mean_difference": -0.5, "mean_absolute_difference_as_percent_of_the_mean_size": 12.1, "mean_absolute_difference_in_changes_between_members_as_percent_of_their_mean_size": 133.3}, "HSE06 against r²SCAN+rVV10": {"on_each_member's_sign": {"agree": 2, "disagree": 0}, "on_each_pair's_order": {"agree": 0, "disagree": 0, "too_close_to_tell": 1}, "mean_difference": 1.13, "mean_absolute_difference_as_percent_of_the_mean_size": 27.3, "mean_absolute_difference_in_changes_between_members_as_percent_of_their_mean_size": 0.0}}}, {"quantity": "the barrier to uniform reversal by the tetragonal structure, in meV per formula unit", "methods_and_checks": ["DFT, from structures that the learned potential PET-MAD proposed. Each semilocal functional has its own relaxations, and any other method is a single point on those of r²SCAN+rVV10. A film is a bulk cell, strained from its own composition's stress-free polar phase. A barrier is its top over the starting state, so it leaves out the larger climb from any lower structure on the way. Barriers have no measured values. The nearest checks against measurements follow, for r²SCAN+rVV10. The steepest slope of a uniform reversal's energy against its polarisation, on the route where it's least, against the coercive fields along c of (111) HfO2 films with Ce, Y or Zr: 7.7 times as large on 5 values (mark 50%). This missed our marks. Films switch by nuclei and moving walls."], "members": [{"member": "-2%", "r²SCAN+rVV10": 40.6, "r²SCAN": 38.0, "PBEsol": 38.5, "LDA": 35.2, "HSE06": 36.5}, {"member": "0%", "note": "Its own record lists a doubt. In r²SCAN the band by the tetragonal structure settled on another way than in r²SCAN+rVV10, so its top (19.0 meV per formula unit) isn't counted as this route's barrier.", "r²SCAN+rVV10": 28.5, "PBEsol": 29.2, "LDA": 30.6, "HSE06": 24.5}, {"member": "2%", "note": "No value, as the polar phase distorted past our own limits for counting it as that phase, or changed its variant."}], "agreement": {"margin": 2.0, "all methods": {"on_each_member's_sign": {"agree": 2, "disagree": 0}, "on_each_pair's_order": {"agree": 1, "disagree": 0}}, "PBEsol against r²SCAN+rVV10": {"on_each_member's_sign": {"agree": 2, "disagree": 0}, "on_each_pair's_order": {"agree": 1, "disagree": 0}, "mean_difference": -0.7, "mean_absolute_difference_as_percent_of_the_mean_size": 4.1, "mean_absolute_difference_in_changes_between_members_as_percent_of_their_mean_size": 23.1}, "LDA against r²SCAN+rVV10": {"on_each_member's_sign": {"agree": 2, "disagree": 0}, "on_each_pair's_order": {"agree": 1, "disagree": 0}, "mean_difference": -1.65, "mean_absolute_difference_as_percent_of_the_mean_size": 10.9, "mean_absolute_difference_in_changes_between_members_as_percent_of_their_mean_size": 62.0}, "HSE06 against r²SCAN+rVV10": {"on_each_member's_sign": {"agree": 2, "disagree": 0}, "on_each_pair's_order": {"agree": 1, "disagree": 0}, "mean_difference": -4.05, "mean_absolute_difference_as_percent_of_the_mean_size": 11.7, "mean_absolute_difference_in_changes_between_members_as_percent_of_their_mean_size": 0.8}}}, {"quantity": "the barrier to uniform reversal across the cation planes, in meV per formula unit", "methods_and_checks": ["DFT, from structures that the learned potential PET-MAD proposed. Each semilocal functional has its own relaxations, and any other method is a single point on those of r²SCAN+rVV10. A film is a bulk cell, strained from its own composition's stress-free polar phase. A barrier is its top over the starting state, so it leaves out the larger climb from any lower structure on the way. Barriers have no measured values. The nearest checks against measurements follow, for r²SCAN+rVV10. The steepest slope of a uniform reversal's energy against its polarisation, on the route where it's least, against the coercive fields along c of (111) HfO2 films with Ce, Y or Zr: 7.7 times as large on 5 values (mark 50%). This missed our marks. Films switch by nuclei and moving walls."], "members": [{"member": "-2%", "r²SCAN+rVV10": 108.8, "r²SCAN": 119.9, "PBEsol": 111.7, "LDA": 109.8, "HSE06": 138.1}, {"member": "0%", "r²SCAN+rVV10": 134.1, "r²SCAN": 151.1, "PBEsol": 135.5, "LDA": 127.8, "HSE06": 171.0}, {"member": "2%", "note": "No value, as the polar phase distorted past our own limits for counting it as that phase, or changed its variant."}], "agreement": {"margin": 2.0, "all methods": {"on_each_member's_sign": {"agree": 2, "disagree": 0}, "on_each_pair's_order": {"agree": 1, "disagree": 0}}, "r²SCAN against r²SCAN+rVV10": {"on_each_member's_sign": {"agree": 2, "disagree": 0}, "on_each_pair's_order": {"agree": 1, "disagree": 0}, "mean_difference": 14.1, "mean_absolute_difference_as_percent_of_the_mean_size": 11.6, "mean_absolute_difference_in_changes_between_members_as_percent_of_their_mean_size": 23.3}, "PBEsol against r²SCAN+rVV10": {"on_each_member's_sign": {"agree": 2, "disagree": 0}, "on_each_pair's_order": {"agree": 1, "disagree": 0}, "mean_difference": 2.15, "mean_absolute_difference_as_percent_of_the_mean_size": 1.8, "mean_absolute_difference_in_changes_between_members_as_percent_of_their_mean_size": 5.9}, "LDA against r²SCAN+rVV10": {"on_each_member's_sign": {"agree": 2, "disagree": 0}, "on_each_pair's_order": {"agree": 1, "disagree": 0}, "mean_difference": -2.65, "mean_absolute_difference_as_percent_of_the_mean_size": 3.0, "mean_absolute_difference_in_changes_between_members_as_percent_of_their_mean_size": 28.9}, "HSE06 against r²SCAN+rVV10": {"on_each_member's_sign": {"agree": 2, "disagree": 0}, "on_each_pair's_order": {"agree": 1, "disagree": 0}, "mean_difference": 33.1, "mean_absolute_difference_as_percent_of_the_mean_size": 27.3, "mean_absolute_difference_in_changes_between_members_as_percent_of_their_mean_size": 30.0}}}, {"quantity": "the barrier on the lowest free path found, in meV per formula unit", "methods_and_checks": ["DFT, from structures that the learned potential PET-MAD proposed. Each semilocal functional has its own relaxations, and any other method is a single point on those of r²SCAN+rVV10. A film is a bulk cell, strained from its own composition's stress-free polar phase. A barrier is its top over the starting state, so it leaves out the larger climb from any lower structure on the way. On a free path the rows of atoms needn't reverse in step, so its barrier depends on the cell's size. The main method is r²SCAN+rVV10. The other methods have only the saddle that is highest in the main one. Barriers have no measured values. The nearest checks against measurements follow, for r²SCAN+rVV10. The steepest slope of a uniform reversal's energy against its polarisation, on the route where it's least, against the coercive fields along c of (111) HfO2 films with Ce, Y or Zr: 7.7 times as large on 5 values (mark 50%). This missed our marks. Films switch by nuclei and moving walls."], "members": [{"member": "-2%", "r²SCAN+rVV10": 26.8, "r²SCAN": 24.8, "PBEsol": 25.8, "LDA": 21.5, "HSE06": 24.3}, {"member": "0%", "note": "Its own record lists a doubt. In r²SCAN no saddle was found near the free path's top, so it has no value there.", "r²SCAN+rVV10": 20.7, "PBEsol": 22.5, "LDA": 22.3, "HSE06": 17.6}, {"member": "2%", "note": "No value, as the polar phase distorted past our own limits for counting it as that phase, or changed its variant."}], "agreement": {"margin": 2.0, "all methods": {"on_each_member's_sign": {"agree": 2, "disagree": 0}, "on_each_pair's_order": {"agree": 0, "disagree": 0, "too_close_to_tell": 1}}, "PBEsol against r²SCAN+rVV10": {"on_each_member's_sign": {"agree": 2, "disagree": 0}, "on_each_pair's_order": {"agree": 1, "disagree": 0}, "mean_difference": 0.4, "mean_absolute_difference_as_percent_of_the_mean_size": 5.9, "mean_absolute_difference_in_changes_between_members_as_percent_of_their_mean_size": 45.9}, "LDA against r²SCAN+rVV10": {"on_each_member's_sign": {"agree": 2, "disagree": 0}, "on_each_pair's_order": {"agree": 0, "disagree": 0, "too_close_to_tell": 1}, "mean_difference": -1.85, "mean_absolute_difference_as_percent_of_the_mean_size": 14.5, "mean_absolute_difference_in_changes_between_members_as_percent_of_their_mean_size": 113.1}, "HSE06 against r²SCAN+rVV10": {"on_each_member's_sign": {"agree": 2, "disagree": 0}, "on_each_pair's_order": {"agree": 1, "disagree": 0}, "mean_difference": -2.8, "mean_absolute_difference_as_percent_of_the_mean_size": 11.8, "mean_absolute_difference_in_changes_between_members_as_percent_of_their_mean_size": 9.8}}}, {"quantity": "the polarisation that reverses by the tetragonal structure, in μC/cm²", "methods_and_checks": ["DFT, from structures that the learned potential PET-MAD proposed. Each semilocal functional has its own relaxations, and any other method is a single point on those of r²SCAN+rVV10. A film is a bulk cell, strained from its own composition's stress-free polar phase. The nearest checks against measurements follow, for r²SCAN+rVV10. The polarisation by the tetragonal route, against spontaneous ones inferred from Y-doped HfO2 films: 12% off on 3 values (mark 20%). This met our marks. That polarisation, against √3 times the remanent one of (111) HfO2 films with Ce, Y or Zr: 2.1 times as large on 5 values (mark 20%); the changes are 46% off; 2 of 2 go the right way. This missed our marks. A remanent value counts only the part of a film that is polar and switches."], "members": [{"member": "-2%", "r²SCAN+rVV10": 56.5, "r²SCAN": 54.3, "PBEsol": 56.7, "LDA": 58.2}, {"member": "0%", "r²SCAN+rVV10": 47.1, "r²SCAN": 43.9, "PBEsol": 48.3, "LDA": 51.4}, {"member": "2%", "note": "No value, as the polar phase distorted past our own limits for counting it as that phase, or changed its variant."}], "agreement": {"margin": 0.3, "all methods": {"on_each_member's_sign": {"agree": 2, "disagree": 0}, "on_each_pair's_order": {"agree": 1, "disagree": 0}}, "r²SCAN against r²SCAN+rVV10": {"on_each_member's_sign": {"agree": 2, "disagree": 0}, "on_each_pair's_order": {"agree": 1, "disagree": 0}, "mean_difference": -2.7, "mean_absolute_difference_as_percent_of_the_mean_size": 5.2, "mean_absolute_difference_in_changes_between_members_as_percent_of_their_mean_size": 10.6}, "PBEsol against r²SCAN+rVV10": {"on_each_member's_sign": {"agree": 2, "disagree": 0}, "on_each_pair's_order": {"agree": 1, "disagree": 0}, "mean_difference": 0.7, "mean_absolute_difference_as_percent_of_the_mean_size": 1.4, "mean_absolute_difference_in_changes_between_members_as_percent_of_their_mean_size": 10.6}, "LDA against r²SCAN+rVV10": {"on_each_member's_sign": {"agree": 2, "disagree": 0}, "on_each_pair's_order": {"agree": 1, "disagree": 0}, "mean_difference": 3.0, "mean_absolute_difference_as_percent_of_the_mean_size": 5.8, "mean_absolute_difference_in_changes_between_members_as_percent_of_their_mean_size": 27.7}}}, {"quantity": "the polarisation that reverses across the cation planes, in μC/cm²", "methods_and_checks": ["DFT, from structures that the learned potential PET-MAD proposed. Each semilocal functional has its own relaxations, and any other method is a single point on those of r²SCAN+rVV10. A film is a bulk cell, strained from its own composition's stress-free polar phase. The nearest checks against measurements follow, for r²SCAN+rVV10. The polarisation by the tetragonal route, against spontaneous ones inferred from Y-doped HfO2 films: 12% off on 3 values (mark 20%). This met our marks. That polarisation, against √3 times the remanent one of (111) HfO2 films with Ce, Y or Zr: 2.1 times as large on 5 values (mark 20%); the changes are 46% off; 2 of 2 go the right way. This missed our marks. A remanent value counts only the part of a film that is polar and switches."], "members": [{"member": "-2%", "r²SCAN+rVV10": 69.8, "r²SCAN": 71.2, "PBEsol": 70.1, "LDA": 70.7}, {"member": "0%", "r²SCAN+rVV10": 75.0, "r²SCAN": 77.8, "PBEsol": 74.2, "LDA": 72.8}, {"member": "2%", "note": "No value, as the polar phase distorted past our own limits for counting it as that phase, or changed its variant."}], "agreement": {"margin": 0.3, "all methods": {"on_each_member's_sign": {"agree": 2, "disagree": 0}, "on_each_pair's_order": {"agree": 1, "disagree": 0}}, "r²SCAN against r²SCAN+rVV10": {"on_each_member's_sign": {"agree": 2, "disagree": 0}, "on_each_pair's_order": {"agree": 1, "disagree": 0}, "mean_difference": 2.1, "mean_absolute_difference_as_percent_of_the_mean_size": 2.9, "mean_absolute_difference_in_changes_between_members_as_percent_of_their_mean_size": 26.9}, "PBEsol against r²SCAN+rVV10": {"on_each_member's_sign": {"agree": 2, "disagree": 0}, "on_each_pair's_order": {"agree": 1, "disagree": 0}, "mean_difference": -0.25, "mean_absolute_difference_as_percent_of_the_mean_size": 0.8, "mean_absolute_difference_in_changes_between_members_as_percent_of_their_mean_size": 21.2}, "LDA against r²SCAN+rVV10": {"on_each_member's_sign": {"agree": 2, "disagree": 0}, "on_each_pair's_order": {"agree": 1, "disagree": 0}, "mean_difference": -0.65, "mean_absolute_difference_as_percent_of_the_mean_size": 2.1, "mean_absolute_difference_in_changes_between_members_as_percent_of_their_mean_size": 59.6}}}]}